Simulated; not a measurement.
{"material": "amorphous SiO₂/largely crystalline HfO₂ with an oxide layer of 75% Li and 25% Na", "family": "dipole layers between amorphous silica and largely crystalline hafnia", "design": {"dopant": "Li", "codopant": "Na", "share": 25}, "added_cations_1e14_per_cm2": {"Li": 5.44, "Na": 1.81}, "method": "Learned potentials made this structure. NEP89 quenched the two films, and PET-MAD relaxed them, and then, with every mass set to 25 u, melted the middle of the stack at 5000 K, held it at 3200 K for 4.5 ps, cooled it to 1400 K in 9 ps and then to 100 K, and relaxed it. r²SCAN at 500 eV (PAW, Γ point, dipole correction) then relaxed it for up to 12 steps, towards 0.12 eV/Å. Atoms tagged 0 stayed where the potentials put them, and those tagged 2 moved as one body. The undoped stacks' and crystalline oxides' values were calculated beforehand in the DFT code, with the same PAW files. A threshold shift is the vacuum step of a blank, which is the same stack with a layer of HfO₂, less this stack's.", "check_against_measurements": "This method missed its check: for six elements, differences between mean shifts were 0.32 V off, where 0.25 was allowed and predicting no change gives 0.44. That supports a large change's direction, and not its size. The other quantities are unchecked. No measured shift was compared for Li. No measured shift was compared for Na.", "limits": "There is no silicon channel, gate metal or fixed charge, and the layer was put at the interface by hand. The potentials have no explicit long-range electrostatics. PET-MAD's energies favour large dipoles more than r²SCAN's do, so it probably exaggerates differences between layers. The slab's free faces can set its gap. The melt's height is fixed by an assumed volume for each oxide, which the added thickness mostly repeats.", "note": "This is one small glass. Its step scatters from glass to glass by 0.6 to 1.2 V, depending on the layer, so only the mean of many is a prediction. A state's shares are as the DFT code divides it among the atoms, and another division would give other shares.", "zero_of_the_shifts": "The blank only adds HfO₂ to HfO₂, which should shift nothing, yet its vacuum step lies 0.26 ± 0.05 V from that of the stack with no layer, for an unknown cause. So the zero of these shifts is unsure by about that much, and those from the blank were mostly more negative than the measured ones.", "threshold_shift_of_all_cells_V": {"mean": -1.028, "standard_error": 0.078, "cells": 127, "mean_from_the_stack_with_no_layer": -0.762}, "r2SCAN": {"vacuum_step_hafnia_less_silica_eV": -0.986, "slab_gap_eV": 3.528, "highest_filled_state_shares": {"O": 0.92, "Si": 0.06, "Hf": 0.0, "Li": 0.0, "Na": 0.02}, "lowest_empty_state_shares": {"O": 0.47, "Si": 0.01, "Hf": 0.49, "Li": 0.03, "Na": 0.0}, "threshold_shift_V": 0.02, "largest_force_left_eV_per_angstrom": 1.35, "dopants": {"Li": {"effective_coordination_number": 3.01, "oxygen_bond_angstrom": 1.998, "share_of_its_oxygens_on_Si": 0.44, "share_of_its_oxygens_on_Hf": 0.78}, "Na": {"effective_coordination_number": 3.89, "oxygen_bond_angstrom": 2.355, "share_of_its_oxygens_on_Si": 0.9, "share_of_its_oxygens_on_Hf": 0.3}}, "Si_O_Si_bridges": 43, "oxygens_on_one_Si": 11, "O_O_bonds": 0}, "HSE06_on_that_structure": {"vacuum_step_hafnia_less_silica_eV": -1.091, "slab_gap_eV": 4.612}, "structure_from_the_learned_potentials": {"cell_angstrom": [10.5, 10.5, 28.0], "elements": "O Si Si Si O O O Si O O O O O O O Si O O Si Si O O Si O O Si O O Si O Si O Si O Si O O O Si O O O O O Si Si O O O Si O O O O Si O O Si O O O O O Si O Si O Si Si Si O O O O Hf O O O Hf Hf O Hf O Hf Hf O O Hf O O O O Hf O O O O Hf Hf O O O Hf O O Hf O O O O Hf O Hf Hf O O Hf Hf Hf O O O O O O O O O Hf O O Hf Hf Hf Hf O O O O Hf O O O O Li O Na Li O Li Na O Li O Li Li", "tags": "000101011001010100111011011100010111100000010000100101010111101011000101121212111112222212121112122222221121222112121211212212111121221211222111111111111111", "positions_angstrom": [[7.743, 0.365, 5.684], [9.655, 6.299, 8.303], [7.18, 1.645, 6.559], [9.792, 7.188, 11.082], [1.966, 5.513, 5.886], [2.976, 3.968, 9.912], [10.245, 7.582, 7.518], [1.323, 9.188, 10.219], [0.017, 10.146, 10.267], [6.762, 8.245, 5.49], [7.498, 1.3, 8.137], [1.249, 1.87, 11.121], [8.402, 5.485, 7.652], [4.849, 10.105, 11.759], [0.429, 5.288, 8.224], [7.569, 0.538, 13.967], [3.124, 0.401, 6.91], [3.268, 7.054, 7.648], [2.275, 0.186, 14.533], [3.81, 3.839, 11.368], [2.606, 3.605, 12.505], [9.973, 4.476, 5.933], [4.854, 6.78, 11.322], [6.316, 7.521, 11.734], [5.882, 6.712, 7.477], [0.827, 8.222, 15.696], [8.775, 8.304, 11.639], [7.134, 9.795, 10.189], [1.796, 0.036, 7.78], [5.55, 1.588, 6.36], [4.544, 6.226, 8.235], [3.174, 9.56, 13.79], [3.195, 3.532, 8.327], [9.094, 6.559, 9.767], [1.357, 2.578, 12.55], [9.119, 0.923, 14.114], [9.849, 5.968, 12.133], [1.057, 1.199, 8.675], [6.973, 10.341, 8.686], [4.412, 6.795, 5.35], [4.245, 4.676, 7.853], [9.366, 8.758, 5.498], [4.045, 2.17, 8.436], [4.653, 5.239, 11.79], [7.913, 9.271, 6.079], [8.308, 4.665, 6.255], [7.144, 5.593, 5.451], [2.264, 9.379, 8.826], [4.783, 2.616, 11.348], [2.872, 6.86, 6.071], [5.365, 10.351, 8.328], [4.724, 6.737, 9.737], [7.734, 9.245, 7.727], [2.308, 9.691, 11.383], [6.051, 6.814, 5.865], [9.33, 2.128, 10.123], [7.751, 3.126, 6.229], [7.275, 8.927, 11.554], [1.216, 9.791, 15.382], [1.477, 1.327, 13.648], [3.339, 1.065, 15.355], [1.903, 3.441, 7.315], [2.044, 7.513, 16.503], [0.908, 4.65, 6.792], [0.752, 7.715, 10.588], [3.619, 9.271, 12.25], [0.64, 10.018, 6.809], [0.274, 8.526, 6.318], [4.538, 0.976, 7.478], [0.124, 1.288, 10.034], [1.712, 7.989, 5.68], [7.275, 9.955, 12.799], [6.553, 1.799, 13.798], [2.299, 5.659, 20.828], [4.973, 1.904, 18.45], [10.272, 2.164, 20.622], [7.097, 10.285, 15.346], [2.3, 9.159, 20.831], [3.304, 3.035, 15.943], [5.758, 5.587, 18.363], [3.126, 2.54, 17.96], [8.671, 4.418, 17.173], [0.318, 7.326, 14.469], [3.766, 9.158, 22.229], [6.43, 0.415, 21.127], [7.545, 2.166, 20.83], [5.018, 5.664, 20.645], [6.43, 7.413, 21.127], [5.357, 2.377, 16.562], [5.061, 0.412, 22.602], [9.961, 8.393, 16.661], [7.876, 3.915, 22.646], [9.61, 7.944, 18.611], [7.997, 7.254, 14.602], [9.465, 2.907, 18.144], [7.543, 9.165, 20.832], [5.81, 8.287, 16.665], [3.766, 2.158, 22.229], [9.022, 2.163, 22.21], [10.315, 7.414, 22.576], [7.874, 0.416, 22.644], [10.271, 5.662, 20.622], [3.765, 5.658, 22.227], [5.017, 9.164, 20.646], [1.152, 0.5, 18.969], [0.942, 2.32, 18.254], [2.618, 7.408, 22.645], [7.968, 9.103, 18.002], [2.618, 3.908, 22.645], [5.061, 7.41, 22.602], [1.186, 0.408, 21.11], [6.153, 3.731, 18.992], [2.026, 5.793, 17.852], [1.186, 3.908, 21.107], [2.148, 4.622, 16.317], [2.617, 0.408, 22.65], [6.45, 3.549, 14.911], [9.022, 5.662, 22.209], [9.982, 2.515, 14.938], [1.295, 4.2, 18.957], [10.316, 3.91, 22.578], [6.736, 4.99, 16.673], [10.313, 0.413, 22.577], [5.061, 3.912, 22.603], [6.322, 7.341, 19.083], [5.018, 2.165, 20.646], [6.575, 0.623, 19.025], [7.62, 4.762, 13.784], [5.903, 9.253, 18.501], [3.974, 6.075, 17.831], [2.3, 2.157, 20.831], [9.411, 5.934, 14.076], [1.185, 7.409, 21.107], [9.022, 9.163, 22.21], [7.689, 8.563, 16.051], [7.545, 5.664, 20.83], [1.002, 7.355, 18.92], [8.18, 2.84, 15.834], [7.876, 7.413, 22.644], [6.43, 3.914, 21.128], [10.271, 9.163, 20.622], [0.951, 2.182, 16.236], [4.354, 10.436, 17.988], [4.547, 4.035, 14.768], [8.369, 1.773, 19.135], [9.892, 4.695, 15.623], [3.564, 0.975, 10.395], [3.967, 7.473, 16.315], [0.059, 3.357, 13.187], [5.609, 1.265, 12.155], [8.9, 3.92, 11.239], [8.842, 6.244, 18.076], [5.144, 0.532, 15.722], [3.762, 7.651, 12.112], [2.535, 9.928, 18.37], [6.711, 6.381, 13.408]]}, "structure_after_r2SCAN": {"cell_angstrom": [10.5, 10.5, 28.0], "elements": "O Si Si Si O O O Si O O O O O O O Si O O Si Si O O Si O O Si O O Si O Si O Si O Si O O O Si O O O O O Si Si O O O Si O O O O Si O O Si O O O O O Si O Si O Si Si Si O O O O Hf O O O Hf Hf O Hf O Hf Hf O O Hf O O O O Hf O O O O Hf Hf O O O Hf O O Hf O O O O Hf O Hf Hf O O Hf Hf Hf O O O O O O O O O Hf O O Hf Hf Hf Hf O O O O Hf O O O O Li O Na Li O Li Na O Li O Li Li", "tags": "000101011001010100111011011100010111100000010000100101010111101011000101121212111112222212121112122222221121222112121211212212111121221211222111111111111111", "positions_angstrom": [[7.743, 0.365, 5.684], [9.655, 6.299, 8.303], [7.18, 1.645, 6.559], [9.699, 7.288, 11.121], [1.966, 5.513, 5.886], [3.092, 3.87, 9.952], [10.245, 7.582, 7.518], [1.461, 9.145, 10.29], [0.286, 10.212, 10.514], [6.762, 8.245, 5.49], [7.498, 1.3, 8.137], [1.428, 1.91, 11.205], [8.402, 5.485, 7.652], [5.356, 9.454, 11.596], [0.429, 5.288, 8.224], [7.917, 0.442, 14.028], [3.124, 0.401, 6.91], [3.268, 7.054, 7.648], [2.736, 0.119, 14.51], [4.022, 3.585, 11.323], [2.945, 3.501, 12.578], [9.973, 4.476, 5.933], [5.042, 6.499, 11.343], [6.471, 7.249, 11.731], [5.882, 6.712, 7.477], [1.423, 7.988, 15.736], [8.633, 8.372, 11.625], [7.241, 9.886, 10.172], [1.796, 0.036, 7.78], [5.55, 1.588, 6.36], [4.544, 6.226, 8.235], [3.736, 9.694, 13.603], [3.195, 3.532, 8.327], [9.122, 6.624, 9.759], [1.654, 2.538, 12.657], [9.421, 0.998, 13.959], [9.78, 6.066, 12.193], [1.057, 1.199, 8.675], [6.973, 10.341, 8.686], [4.412, 6.795, 5.35], [4.245, 4.676, 7.853], [9.366, 8.758, 5.498], [4.045, 2.17, 8.436], [4.969, 4.919, 11.664], [7.913, 9.271, 6.079], [8.308, 4.665, 6.255], [7.144, 5.593, 5.451], [2.264, 9.379, 8.826], [4.885, 2.261, 11.318], [2.872, 6.86, 6.071], [5.365, 10.351, 8.328], [4.713, 6.643, 9.777], [7.734, 9.245, 7.727], [2.728, 9.444, 11.283], [6.051, 6.814, 5.865], [9.465, 2.119, 10.246], [7.751, 3.126, 6.229], [7.023, 8.982, 11.558], [1.836, 9.514, 15.273], [1.819, 1.253, 13.726], [3.794, 0.997, 15.346], [1.903, 3.441, 7.315], [2.591, 7.245, 16.582], [0.908, 4.65, 6.792], [0.736, 7.756, 10.702], [3.942, 8.921, 12.205], [0.64, 10.018, 6.809], [0.274, 8.526, 6.318], [4.538, 0.976, 7.478], [0.284, 1.322, 10.141], [1.712, 7.989, 5.68], [7.324, 10.065, 12.806], [6.794, 1.639, 14.171], [2.904, 5.305, 20.977], [5.387, 1.52, 18.64], [10.877, 1.809, 20.771], [7.745, 10.034, 15.382], [2.904, 8.805, 20.98], [3.855, 2.854, 16.158], [6.195, 5.226, 18.612], [3.557, 2.183, 18.099], [9.242, 4.265, 17.427], [0.893, 7.034, 14.549], [4.37, 8.804, 22.378], [7.034, 0.061, 21.276], [8.15, 1.812, 20.978], [5.622, 5.31, 20.793], [7.034, 7.059, 21.276], [5.83, 2.15, 16.802], [5.665, 0.058, 22.75], [10.599, 8.282, 16.72], [8.48, 3.561, 22.794], [10.308, 7.866, 18.683], [8.602, 6.972, 14.767], [9.922, 2.751, 18.447], [8.147, 8.81, 20.981], [6.345, 8.06, 16.76], [4.37, 1.803, 22.378], [9.627, 1.809, 22.358], [10.919, 7.059, 22.725], [8.479, 0.062, 22.793], [10.875, 5.308, 20.77], [4.369, 5.304, 22.375], [5.622, 8.809, 20.794], [1.662, 0.11, 19.12], [1.352, 1.955, 18.446], [3.222, 7.053, 22.794], [8.522, 8.785, 18.12], [3.222, 3.554, 22.793], [5.665, 7.055, 22.751], [1.79, 0.054, 21.258], [6.736, 3.364, 19.161], [2.45, 5.466, 17.987], [1.79, 3.554, 21.256], [2.508, 4.282, 16.449], [3.222, 0.054, 22.798], [6.97, 3.46, 15.203], [9.627, 5.308, 22.358], [10.367, 2.36, 15.107], [1.854, 3.851, 19.104], [10.92, 3.556, 22.726], [7.312, 4.828, 16.951], [10.917, 0.059, 22.726], [5.665, 3.558, 22.752], [6.831, 6.995, 19.21], [5.623, 1.811, 20.795], [7.087, 0.294, 19.147], [8.115, 4.499, 13.926], [6.439, 8.922, 18.621], [4.414, 5.624, 17.98], [2.905, 1.803, 20.98], [9.992, 5.664, 14.156], [1.789, 7.055, 21.256], [9.626, 8.808, 22.358], [8.239, 8.317, 16.152], [8.149, 5.309, 20.979], [1.671, 7.137, 19.074], [8.651, 2.629, 16.119], [8.48, 7.059, 22.792], [7.034, 3.56, 21.276], [10.875, 8.809, 20.771], [1.148, 1.75, 16.463], [4.801, 10.073, 18.295], [5.081, 4.006, 15.117], [8.51, 1.709, 19.088], [10.358, 4.461, 15.798], [3.982, 0.596, 10.241], [4.52, 7.091, 16.437], [0.454, 3.408, 13.382], [5.862, 1.036, 12.297], [9.014, 3.747, 11.57], [9.693, 6.089, 18.202], [5.762, 0.631, 15.55], [3.943, 7.305, 12.263], [3.028, 9.387, 18.723], [7.487, 6.271, 13.191]]}, "run_times": ["melt and quench of 2 cells with the learned potential PET-MAD, 64 runs (156 atoms): 2,222 to 4,991 s each on 4 vCPUs (AMD EPYC, Intel Xeon).", "r²SCAN relaxation, 127 runs (156 atoms): 95 to 758 s each on 16 vCPUs (AMD EPYC, Intel Xeon).", "HSE06 single point, 4 runs (156 atoms): 324 to 595 s each on 16 vCPUs (AMD EPYC, Intel Xeon)."]}